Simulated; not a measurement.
{"formula": "La2Pt3AuSb4", "space_group": "P-4m2", "property": "optical response and colour of a metal", "method": {"name": "r²SCAN", "program": "dft", "known_error": "In our tests on 21 metals, its reflectance near 633 nm missed the measured one by 4 percentage points in the median, but by 19 to 28 in copper, TiN and AuAl₂, and in an earlier test by 38 in VN."}, "notes": ["The spectrum is that of independent particles, without local fields or spin–orbit coupling. The free electrons' damping isn't calculated, but taken as 0.1 eV. The transitions between bands are smeared by 0.1 eV, and their lifetimes, which would smooth peaks and dips, are left out.", "A reflectance is a flat surface's at normal incidence, and the colour is that of its mirror reflection in daylight. They and ε are means over polarisations. The film is free-standing and has that mean ε, and the sunlight is AM1.5G. The sphere is far smaller than the wavelength, and a value for a range is a mean over photon energy. The dip is the lowest clear local minimum from 390 to 750 nm, and its place is only rough.", "r²SCAN misplaces the f levels of La, so the transitions from or to them are unreliable.", "The lowest plasmon is taken as the first energy at which ε₁ rises through zero with an ε₂ under 2, or under 5 if that zero is sharp. The strongest peak of energy loss can lie far higher. Over 8 eV ε₁ often grazes zero, so the plasmon can be many eV wide, and another zero could have counted. Its energy hasn't been tested against measurement."], "structure": {"cell": {"a": 4.779, "c": 10.272}, "sites": [["La", "2g", 0, 0.5, 0.2415], ["Pt", "1a", 0, 0, 0], ["Pt", "2g", 0, 0.5, 0.6171], ["Au", "1b", 0.5, 0.5, 0], ["Sb", "1c", 0.5, 0.5, 0.5], ["Sb", "1d", 0, 0, 0.5], ["Sb", "2g", 0, 0.5, 0.8705]], "relaxed_in": "r²SCAN", "starting_structure": "a calculated one from the Alexandria database"}, "values": {"unscreened_plasma_energy_of_free_electrons_eV": 3.71, "least_unscreened_plasma_energy_over_polarisations_eV": 2.72, "polarisation_of_plasmon_and_onset": "across c", "lowest_plasmon_eV": 14.11, "interband_onset_eV": null, "reflectance_percent": {"450 nm": 51, "550 nm": 53, "633 nm": 51, "650 nm": 50}, "permittivity_at_633_nm": {"ε1": 3.1, "ε2": 19}, "dip_in_reflectance": {"wavelength_nm": 700, "reflectance_percent": 49}, "interband_ε2": {"0.5 eV": 61, "0.75 eV": 54, "1 eV": 28, "1.25 eV": 20, "1.5 eV": 17, "2 eV": 19, "3 eV": 12, "5 eV": 7.3}, "colour_CIELAB": {"L*": 78, "a*": -3, "b*": 2, "C*": 3}, "sunlight_absorbed_by_an_opaque_piece_percent": 44, "daylight_through_a_10_nm_film_percent": 23, "width_of_hyperbolic_range_eV": 0.0, "absorption_of_a_small_sphere_in_water_um2_per_um3": {"400 to 700 nm": 16, "700 to 1350 nm": 6.6}, "mean_interband_ε2_from_800_to_2500_nm": 34}, "ground_state": {"method": "r²SCAN", "program": "dft", "energy_above_hull_meV_per_atom": 67, "magnetic_order": "none"}, "notes_on_the_results": {"notes": ["The free electrons' plasma energy is 3.71 eV (4.1 across c and 2.7 along c). The plasmon is given for light polarised across c, where the crystal conducts best. That polarisation's ε₁ first rises through zero at 1.62 eV, but with an ε₂ of 19 that is too damped to count as a plasmon. The lowest zero that is sharp, or has little loss, is the plasmon at 14.11 eV.", "For light polarised across c, the ε₂ of the transitions between bands is already over 1 at 0.3 eV, the lowest energy that is looked at, so no onset is given. A clear window, in which it stays under 1 just above the plasmon, is looked for only where the plasmon lies under 5 eV.", "At 633 nm, depending on the polarisation, it reflects 53% across c and 45% along c, a contrast of 8 points.", "The absorption of a small sphere of it in water has no strong, clear peak between 0.5 and 5 eV, but rises to 56 μm² per μm³ by 5 eV. The sphere's plasmon needs ε₁ near −3.5 and a small ε₂.", "From 3.26 eV to 4.54 eV, ε₁ is negative for one polarisation and positive for another, and that is the widest of several such stretches. But to count as hyperbolic it has to be larger in size than ε₂ in both, and no such range is 0.05 eV wide. Within that stretch it comes nearest at 3.84 eV, where ε is −1.3 + 9.1i across c and 0.70 + 9.6i along c."]}, "run_times": {"this_property": ["r²SCAN single point with independent-particle optics (10 atoms, 294 k-points, 147-point k-mesh for the optics, 183 bands, k·p interpolation between the k-points): 2.6 min on 4 vCPUs (AMD EPYC)."]}}